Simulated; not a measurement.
{"formula": "C7H16N2O4", "space_group": "P2_1", "property": "effective masses", "method": {"name": "r²SCAN+rVV10 without spin–orbit coupling or phonons, as the bare bands' conductivity masses, averaged over each edge's carriers at 300 K", "program": "The DFT code and BoltzTraP2 26.3.1"}, "notes": ["A carrier's mass is the harmonic mean over directions.", "The distance to the next band is the least at one k-point, among the states within 0.1 eV of the edge.", "A density-of-states mass gives the effective density of states at 300 K, and can lie under the conductivity mass where a band isn't parabolic.", "The remaining notes are on the crystal's structure and ground state.", "In a crystal of molecules, the gap in r²SCAN+rVV10 was typically 35 to 45% narrower than by G₀W₀ in our tests."], "caution": "The crystal's structure or ground state is in some doubt; see the notes after the results.", "structure": {"cell": {"a": 7.747, "b": 7.098, "c": 8.747, "beta": 110.85}, "sites": [["C", "2a", 0.0099, 0, 0.2274], ["C", "2a", 0.1418, 0.7336, 0.4121], ["C", "2a", 0.1334, 0.0909, 0.1433], ["C", "2a", 0.1642, 0.5229, 0.4233], ["C", "2a", 0.1947, 0.5324, 0.8774], ["C", "2a", 0.3377, 0.0771, 0.2434], ["C", "2a", 0.4875, 0.083, 0.7222], ["H", "2a", -0.0036, 0.7075, 0.1689], ["H", "2a", 0.0367, 0.0723, 0.3441], ["H", "2a", 0.0483, 0.4619, 0.4499], ["H", "2a", 0.0946, 0.2393, 0.1249], ["H", "2a", 0.1642, 0.4616, 0.3091], ["H", "2a", 0.1485, 0.8928, -0.0178], ["H", "2a", 0.2915, 0.4891, 0.5239], ["H", "2a", 0.2944, 0.9292, 0.7834], ["H", "2a", 0.3984, 0.176, 0.6283], ["H", "2a", 0.3336, 0.1474, 0.8664], ["H", "2a", 0.3684, 0.1475, 0.3612], ["H", "2a", 0.3815, 0.9309, 0.2675], ["H", "2a", 0.419, 0.1436, 0.1788], ["H", "2a", 0.3844, 0.6532, 0.2069], ["H", "2a", 0.5141, -0.0434, 0.6646], ["H", "2a", 0.4901, 0.9729, 0.9414], ["O", "2a", 0.0898, 0.0158, 0.9828], ["O", "2a", 0.2006, 0.8346, 0.5351], ["O", "2a", 0.242, 0.6979, 0.9245], ["O", "2a", 0.3032, 0.3935, 0.9106], ["N", "2a", 0.0511, 0.8024, 0.2613], ["N", "2a", 0.3926, 0.0297, 0.8352]], "relaxed_in": "r²SCAN+rVV10", "starting_structure": "a measured one from the Crystallography Open Database"}, "values": {"electron_mass_mₑ": 4.6, "electron_masses_by_direction_mₑ": {"along b": 2.3, "along c": 5.4, "normal to the bc plane": 34}, "electron_density_of_states_mass_mₑ": 4.4, "effective_density_of_conduction_states_at_300_K_per_cm3": 2.3e+20, "conduction_bottom_at": "Γ", "distance_to_the_next_conduction_band_eV": 0.1, "hole_mass_mₑ": 14, "hole_masses_by_direction_mₑ": {"at 15° from the normal to the ab plane": 8.1, "at 15° from a": 19, "along b": 23}, "hole_density_of_states_mass_mₑ": 9.5, "effective_density_of_valence_states_at_300_K_per_cm3": 7.4e+20, "valence_top_at": "Γ", "distance_to_the_next_valence_band_eV": 0.0}, "ground_state": {"method": "r²SCAN+rVV10", "program": "dft", "energy_above_hull_meV_per_atom": 100, "magnetic_order": "none"}, "notes_on_the_results": {"notes": ["The remaining notes are on the crystal's structure and ground state.", "The crystal's relaxation moved far from the starting structure.", "Its volume ends 8% smaller than in the measured structure from which it began. The calculation leaves out thermal and zero-point expansion."], "on_the_method": {"known_error": "We have no test on crystals of molecules or on bands as narrow as its electrons' and holes', whose masses depend strongly on the functional, and whose real carriers often hop as small polarons."}}, "run_times": {"this_property": ["r²SCAN+rVV10 single point with band energies, 5 runs (58 atoms, 24 k-points): from 18 s (bands at 39 k-points) to 90 s (bands at 320 k-points) on 16 vCPUs (AMD EPYC), summing to 4.7 min.", "BoltzTraP2, band interpolation and Boltzmann transport (58 atoms, 9 bands, 388 irreducible k-points): 6 s on 4 vCPUs (Intel Xeon).", "Together these used 75 vCPU-minutes."]}}